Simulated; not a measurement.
{"subject": "A step of wet etching: the Ga–P bond of Ga(OH)₂(H₂O)–PH₂, attacked in water by H₃O⁺ (hydrolysis), with 1 further water molecule", "context": "The cluster is a free molecule that stands for one site of GaP, with no lattice to hold it. A metal starts with at most four neighbours here, fewer than it has in many solids, and so may react far more easily than its film. Its levels include its uptake of water, which is taken to be fast, so they aren't like for like with a nonmetal's. It can take up only the case's own few waters, which it shares with any second metal, so it may still have too few. The etchant is met in acid baths. Clusters and etchants are crossed systematically, so this needn't be a workable etch, and one step's rate isn't a film's etch rate.", "cluster_smiles": "[OH][Ga:1]([OH])(<-[OH2])[PH2:2]", "etchant_smiles": "[OH3+:3]", "numbered_atoms": "1 is the centre, 2 leaves it, and 3 or an atom like it attacks. Protons on N, O, S and halogens are free to move, so the names are of the starting forms.", "total_charge": 1, "method": {"search": "A learned potential (OrbMol-v2), with a correction for the solvent that we fitted to DFT, searched at random for the complexes, intermediates and saddles, with protons passing directly or by way of the other molecules. It kept only paths on which the named etchant breaks the named bond, though a water may bind the centre too, and which leave the cluster's other bonds whole. So an attack by another of the molecules, on another bond or on a capping group may be faster. Most of that search ran on a quicker network that we taught to copy the potential, which then refined the lowest. A second search tried more of the waters on each metal, and other ways of sharing them and their protons, at the minima and saddles of the likelier paths, and a third did so again at those that then seemed to decide the barrier. DFT converged those that seemed clearly lower, and ωB97M-V chose among them. B3LYP-D4 binds each of a metal's ligands about 10 kJ/mol more weakly than ωB97M-V. That, and its liking for H₃O⁺, were then allowed for in choosing those forms, the paths and the side wells. All structures are closed shells, so no path by way of radicals, or of the solid's own electrons and holes, was searched.", "structures_and_vibrations": "B3LYP-D4 in PySCF, in a C-PCM continuum of water with SMD's radii (but at least 2 Å for metals), then converged the lowest candidates, followed each saddle downhill to both its ends by relaxations in short steps, and gave the vibrations, by differences of its forces. Its basis is def2-SVP on H to F, and def2-TZVP on heavier atoms without the main groups' f functions, with diffuse functions on N, chalcogens and halogens. Every structure, vibration and energy here is from DFT or beyond. ", "energies": "Final energies are single points by PySCF, in the def2-TZVPD basis with density fitting, in SMD's continuum of water at 25 °C, with SMD18's radii for Br and I and at least 2 Å for each metal. Elements past Kr have def2's scalar-relativistic core potentials, and there is no other relativity, no spin–orbit coupling and no counterpoise correction. The second continuum is C-PCM, with 1.2 times the van der Waals radii (1.32 Å for H, and at least 2.4 Å for metals) and no surface tensions. The values in a vacuum are on the same structures. There most ions with two or more negative charges don't bind their last electrons, which only the basis holds in. CCSD(T) is a composite estimate of its basis limit in a vacuum, with ωB97M-V's solvation energy added: Hartree–Fock in quadruple zeta, MP2's correlation extrapolated from triple and quadruple zeta (both by PySCF), and Psi4's DLPNO-CCSD(T) less its local MP2 in triple zeta, with its normal cut-offs, but for a tight one on pairs and looser ones on triples. The bases are jun-cc-pV(n+d)Z for H, B to F and Al to Cl, cc-pwCVnZ for the d block, and aug-cc-pwCVnZ less its highest diffuse shell for the heavier p block, with core potentials from Cu on. The d block's outer cores and the heavier p block's d shells are correlated, and other cores are frozen. On 14 small reactions of ours, the local approximation was 0.014 eV (0.6% of their mean size) from canonical CCSD(T) on average, and at most 0.04 eV (3%), and bound every complex a little too weakly.", "charges_and_bond_orders": "Charges, Wiberg's bond orders (both in intrinsic atomic orbitals) and frontier levels are ωB97M-V's in SMD. Atoms are numbered by their lines in that point's own structure, and angles are in degrees.", "free_energies": "A free energy adds to each method's energy the zero-point and thermal terms of a rigid rotor and harmonic oscillator, with Grimme's free-rotor entropy for soft modes, at 1 mol/L. Each state is the lowest arrangement that was found for it, with no symmetry number or entropy of conformers, so values are for one bond. Changes of conformer and of hydrogen bonds, the moves of protons away from an intermediate's centre or within the reactants' and products' complexes, and a metal's uptake of water are all taken to be fast.", "barriers_and_rates": "The barrier is the largest rise in free energy along the path, from the separate reactants, their complex, or any intermediate that is reached before that rise's top. B3LYP-D4, with estimated thermal terms, judges which minima off the path are so reached. But where such a minimum seemed deep enough to raise the barrier, and its way in lay within about 30 kJ/mol of that top, ωB97M-V at 25 °C settles it for all methods. Every method's barrier is along the path that is lowest by ωB97M-V, which needn't be its own lowest. Rates are Eyring's, with no tunnelling or recrossing. The continuum is that of pure water at 25 °C at every temperature, which is a rough stand-in for a hot or concentrated bath, and its own entropy is counted in the energy. Bringing molecules together costs a gas's entropy here, so a barrier from the separate reactants probably grows too fast with temperature, by roughly 15 kJ/mol in 100 K, and these rates give no reliable activation energy."}, "known_errors": "These calculations missed their check against measurements, in every method. On 31 measured rates of molecules in water, ωB97M-V's barriers are 13 kJ/mol (17%) off on average, which is over a hundredfold in rate. It orders 49 of 53 clearly different pairs of molecules' rates rightly, but its differences are about as far off as the measured ones are large. Against 19 etch rates of Si, Ge and their compounds, each taken as one site's barrier, it's 27 kJ/mol (30%) off, and orders only 16 of 21 clear pairs rightly, so it doesn't predict selectivities. Its 22 activation energies are 30 kJ/mol (51%) too low on average. No molecule tested an oxidation, fluoride's attack on Si, or any bond of Si or Ge but Si–O, and nothing tested HfO₂, ZrO₂, a low-k film or any III–V compound but AlN. For metals, ωB97M-V's barriers are 15 kJ/mol (29%) too low on average for eight exchanges on dissolved Al and Ga. Against nine etch rates of metals' oxides they are 44 (54%) too low, and order only 8 of 14 clear pairs rightly. The continuum alone hydrates a small ion too weakly, so with few waters the separate reactants lie too high, by tens of kJ/mol where there are none, and the levels above them are too low. The barrier can still be much higher, with so little water to carry a proton or hydrate the group that leaves. Water's own path also runs in such a bath, so a barrier above water's doesn't mean that this etchant slows the step. In our own tests, three new searches in place of the one, with an earlier and less thorough way of following them up, moved 102 barriers by 4 kJ/mol (6%) on average, 13 of them by over 10, and by at most 26. Converging and vibrating the structures again in a triple-zeta basis on every atom moved 21 smaller cases' barriers by 1.2 kJ/mol (1.4%) on average, and by at most 4. The forces leave out the grid's response. Adding it, on a finer grid, moved 34 structures' free energies by 0.3 kJ/mol on average (0.4% of a typical barrier), and by at most 3.", "separate_reactants": {"about": "The zero of every level is the cluster alone at 1 mol/L, and the etchant together with its waters at 1 mol/L, each in the continuum. Its metal has taken up no more water there, so the other levels include any that it then binds.", "cluster": {"centre": "Ga2", "centre's_charge": 1.12, "centre's_neighbours": [{"atoms": "Ga2–P5", "group": "PH₂, which leaves", "length_ang": 2.334, "bond_order": 0.93, "charge": -0.23}, {"atoms": "Ga2–O1", "group": "OH", "length_ang": 1.851, "bond_order": 0.69, "charge": -0.94, "hydrogen_bonds_accepted": 0, "angle_from_the_leaving_atom": 122}, {"atoms": "Ga2–O3", "group": "OH", "length_ang": 1.849, "bond_order": 0.69, "charge": -0.94, "hydrogen_bonds_accepted": 0, "angle_from_the_leaving_atom": 123}, {"atoms": "Ga2–O4", "group": "OH₂", "length_ang": 2.085, "bond_order": 0.33, "charge": -0.68, "hydrogen_bonds_accepted": 0, "angle_from_the_leaving_atom": 106}], "highest_filled_eV": -9.185, "lowest_empty_eV": 0.52}, "etchant_with_its_waters": {"molecules": "H₃O⁺ + H₂O", "highest_filled_eV": -13.067}}, "mechanism": "hydrolysis, in which the metal's uptake of water isn't counted as a step of its own", "lowest_path_found": [{"point": "the reactants' complex", "molecules": "GaH₇PO₃⁺ + 2 H₂O", "free_energy_at_25_C_kJ_per_mol": {"ωB97M-V": -24.6, "PBE0-D3(BJ)": -26.7, "r²SCAN-D4": -23.4, "LC-ωPBE-D3(BJ)": -18.9, "CCSD(T)": -23.2, "ωB97M-V in C-PCM": -36.3}, "energy_without_thermal_terms_by_ωB97M-V_kJ_per_mol": -90.0, "centre": "Ga2", "centre's_charge": 1.14, "centre's_neighbours": [{"atoms": "Ga2–P5", "group": "PH₂, which leaves", "length_ang": 2.312, "bond_order": 1.01, "charge": -0.16}, {"atoms": "Ga2–O1", "group": "OH₂", "length_ang": 1.963, "bond_order": 0.45, "charge": -0.7, "hydrogen_bonds_accepted": 0, "angle_from_the_leaving_atom": 115}, {"atoms": "Ga2–O3", "group": "OH", "length_ang": 1.847, "bond_order": 0.69, "charge": -0.89, "hydrogen_bonds_accepted": 1, "angle_from_the_leaving_atom": 129}, {"atoms": "Ga2–O7", "group": "OH₂", "length_ang": 2.018, "bond_order": 0.4, "charge": -0.69, "hydrogen_bonds_accepted": 0, "angle_from_the_leaving_atom": 115}]}, {"point": "saddle 1", "what": "Between the two ends of its descents, H10 moves from O4 to P5.", "unstable_mode_per_cm": "1108i", "that_mode_mostly_changes": ["O4–H10", "P5–H10"], "free_energy_at_25_C_kJ_per_mol": {"ωB97M-V": 41.9, "PBE0-D3(BJ)": 26.7, "r²SCAN-D4": 28.4, "LC-ωPBE-D3(BJ)": 30.1, "CCSD(T)": 39.7, "ωB97M-V in C-PCM": 32.4}, "energy_without_thermal_terms_by_ωB97M-V_kJ_per_mol": -6.2, "centre": "Ga2", "centre's_charge": 1.2, "centre's_neighbours": [{"atoms": "Ga2–P5", "group": "PH₂, which leaves", "length_ang": 2.353, "bond_order": 0.8, "charge": -0.0}, {"atoms": "Ga2–O1", "group": "OH", "length_ang": 1.836, "bond_order": 0.71, "charge": -0.93, "hydrogen_bonds_accepted": 0, "angle_from_the_leaving_atom": 117}, {"atoms": "Ga2–O3", "group": "OH", "length_ang": 1.836, "bond_order": 0.72, "charge": -0.93, "hydrogen_bonds_accepted": 0, "angle_from_the_leaving_atom": 121}, {"atoms": "Ga2–O7", "group": "OH₂", "length_ang": 2.016, "bond_order": 0.38, "charge": -0.7, "hydrogen_bonds_accepted": 0, "angle_from_the_leaving_atom": 103}], "other_changing_bonds": [{"atoms": "O4–H10", "length_ang": 1.258, "bond_order": 0.37}, {"atoms": "P5–H10", "length_ang": 1.682, "bond_order": 0.55}]}, {"point": "intermediate 1", "what": "an intermediate with the bond whole, and no new group other than water on the metal", "molecules": "GaH₇PO₃⁺ + 2 H₂O", "free_energy_at_25_C_kJ_per_mol": {"ωB97M-V": -6.2, "PBE0-D3(BJ)": -12.9, "r²SCAN-D4": -11.4, "LC-ωPBE-D3(BJ)": -19.2, "CCSD(T)": -9.2, "ωB97M-V in C-PCM": -18.3}, "energy_without_thermal_terms_by_ωB97M-V_kJ_per_mol": -62.0, "centre": "Ga2", "centre's_charge": 1.27, "centre's_neighbours": [{"atoms": "Ga2–P5", "group": "PH₃, which leaves", "length_ang": 2.409, "bond_order": 0.67, "charge": 0.31}, {"atoms": "Ga2–O1", "group": "OH₂", "length_ang": 1.947, "bond_order": 0.45, "charge": -0.71, "hydrogen_bonds_accepted": 0, "angle_from_the_leaving_atom": 103}, {"atoms": "Ga2–O3", "group": "OH", "length_ang": 1.821, "bond_order": 0.75, "charge": -0.91, "hydrogen_bonds_accepted": 0, "angle_from_the_leaving_atom": 115}, {"atoms": "Ga2–O4", "group": "OH", "length_ang": 1.835, "bond_order": 0.69, "charge": -0.88, "hydrogen_bonds_accepted": 1, "angle_from_the_leaving_atom": 110}]}, {"point": "saddle 2", "what": "Between the two ends of its descents, Ga2–P5 breaks.", "unstable_mode_per_cm": "39i", "that_mode_mostly_changes": ["Ga2–P5"], "free_energy_at_25_C_kJ_per_mol": {"ωB97M-V": -10.2, "PBE0-D3(BJ)": 0.9, "r²SCAN-D4": -1.7, "LC-ωPBE-D3(BJ)": -6.0, "CCSD(T)": -10.1, "ωB97M-V in C-PCM": -16.0}, "energy_without_thermal_terms_by_ωB97M-V_kJ_per_mol": -58.2, "note": "By ωB97M-V, with the thermal terms, it lies under a neighbouring minimum, and so is no barrier from that side.", "centre": "Ga2", "centre's_charge": 1.43, "centre's_neighbours": [{"atoms": "Ga2–P5", "group": "PH₃, which leaves", "length_ang": 3.743, "bond_order": 0.06, "charge": 0.05}, {"atoms": "Ga2–O1", "group": "OH₂", "length_ang": 1.962, "bond_order": 0.43, "charge": -0.68, "hydrogen_bonds_accepted": 0, "angle_from_the_leaving_atom": 163}, {"atoms": "Ga2–O3", "group": "OH", "length_ang": 1.808, "bond_order": 0.76, "charge": -0.91, "hydrogen_bonds_accepted": 0, "angle_from_the_leaving_atom": 79}, {"atoms": "Ga2–O4", "group": "OH", "length_ang": 1.809, "bond_order": 0.76, "charge": -0.91, "hydrogen_bonds_accepted": 0, "angle_from_the_leaving_atom": 80}, {"atoms": "Ga2–O7", "group": "OH₂", "length_ang": 1.969, "bond_order": 0.42, "charge": -0.68, "hydrogen_bonds_accepted": 0, "angle_from_the_leaving_atom": 70}]}, {"point": "the products' complex", "molecules": "GaH₈O₅⁺ + H₃P", "free_energy_at_25_C_kJ_per_mol": {"ωB97M-V": -19.9, "PBE0-D3(BJ)": -5.9, "r²SCAN-D4": -14.1, "LC-ωPBE-D3(BJ)": -15.4, "CCSD(T)": -17.5, "ωB97M-V in C-PCM": -26.0}, "energy_without_thermal_terms_by_ωB97M-V_kJ_per_mol": -71.8, "centre": "Ga2", "centre's_charge": 1.39, "centre's_neighbours": [{"atoms": "Ga2–P5", "group": "PH₃, which leaves", "length_ang": 4.415, "bond_order": 0, "charge": 0.07}, {"atoms": "Ga2–O1", "group": "OH₂", "length_ang": 1.99, "bond_order": 0.4, "charge": -0.67, "hydrogen_bonds_accepted": 0}, {"atoms": "Ga2–O3", "group": "OH", "length_ang": 1.828, "bond_order": 0.72, "charge": -0.93, "hydrogen_bonds_accepted": 0}, {"atoms": "Ga2–O4", "group": "OH", "length_ang": 1.829, "bond_order": 0.71, "charge": -0.93, "hydrogen_bonds_accepted": 0}, {"atoms": "Ga2–O6", "group": "OH₂", "length_ang": 2.107, "bond_order": 0.33, "charge": -0.68, "hydrogen_bonds_accepted": 0}, {"atoms": "Ga2–O7", "group": "OH₂", "length_ang": 2.08, "bond_order": 0.34, "charge": -0.68, "hydrogen_bonds_accepted": 0}]}], "barrier": {"at_25_C_kJ_per_mol": {"ωB97M-V": 66.4, "PBE0-D3(BJ)": 53.4, "r²SCAN-D4": 51.8, "LC-ωPBE-D3(BJ)": 49.0, "CCSD(T)": 62.8, "ωB97M-V in C-PCM": 68.6}, "range_over_the_methods_kJ_per_mol": 19.6, "that_range_as_percent_of_ωB97M-V's_barrier": 29, "by_ωB97M-V_it_runs": "from the reactants' complex to saddle 1", "its_parts_by_ωB97M-V_kJ_per_mol": {"energy_in_a_vacuum": 180.6, "the_continuum": -96.7, "zero_point_energy": -14.7, "thermal_enthalpy": 0.5, "minus_T_times_entropy": -3.2}, "the_same_rise_by_the_structures'_B3LYP-D4_kJ_per_mol": 58.2}, "rates": [{"celsius": 25, "barrier_by_ωB97M-V_kJ_per_mol": 66.4, "log10_of_the_rate_per_second_with_1_mol_per_L_of_etchant": {"ωB97M-V": 1.2, "PBE0-D3(BJ)": 3.4, "r²SCAN-D4": 3.7, "LC-ωPBE-D3(BJ)": 4.2, "CCSD(T)": 1.8, "ωB97M-V in C-PCM": 0.8}}, {"celsius": 80, "barrier_by_ωB97M-V_kJ_per_mol": 65.9, "log10_of_the_rate_per_second_with_1_mol_per_L_of_etchant": {"ωB97M-V": 3.1, "PBE0-D3(BJ)": 5.1, "r²SCAN-D4": 5.3, "LC-ωPBE-D3(BJ)": 5.7, "CCSD(T)": 3.7, "ωB97M-V in C-PCM": 2.8}}, {"celsius": 160, "barrier_by_ωB97M-V_kJ_per_mol": 65.0, "log10_of_the_rate_per_second_with_1_mol_per_L_of_etchant": {"ωB97M-V": 5.1, "PBE0-D3(BJ)": 6.7, "r²SCAN-D4": 6.9, "LC-ωPBE-D3(BJ)": 6.8, "CCSD(T)": 5.5, "ωB97M-V in C-PCM": 4.8}}], "net_reaction": {"about": "That bond's reaction with the neutral reagent, between separate molecules in the continuum with no explicit water, each at 1 mol/L but for water, which is pure. Against eight measured equilibria, ωB97M-V's net reactions are 28 kJ/mol (109%) too favourable for the four in which HF replaces a borate's OH, and 6 (47%) off on average for the rest.", "smiles": "O + [OH][Ga]([OH])(<-[OH2])[PH2] >> P + [OH][Ga]([OH])([OH])<-[OH2]", "free_energy_at_25_C_kJ_per_mol": {"ωB97M-V": -19.5, "PBE0-D3(BJ)": -9.1, "r²SCAN-D4": -17.5, "LC-ωPBE-D3(BJ)": -17.4, "CCSD(T)": -17.9, "ωB97M-V in C-PCM": -21.0}, "energy_without_thermal_terms_by_ωB97M-V_kJ_per_mol": -0.2}, "starts_in_the_search": 9879, "series": ["Ga(OH)₂(H₂O) bound to an element of group V, in which what changes is the group that leaves", "M(OH)₂(H₂O)–PH₂, in which what changes is the element M", "Ga(OH)₂(H₂O)–PH₂ with each etchant"], "structures_ang": {"the separate cluster": ["O -1.151 -0.376 1.801", "Ga -0.416 0.372 0.276", "O -0.012 2.095 0.812", "O 1.518 -0.405 0.326", "P -1.247 -0.120 -1.848", "H -1.547 -1.241 1.620", "H 0.282 2.644 0.070", "H 1.588 -1.322 0.006", "H 1.930 -0.399 1.209", "H -0.044 0.250 -2.509", "H -0.902 -1.498 -1.764"], "the reactants' complex": ["O 0.530 -1.436 1.039", "Ga 1.236 -0.027 -0.131", "O 0.631 1.422 0.841", "O -1.943 1.198 0.040", "P 3.348 -0.441 -0.975", "O -1.973 -1.124 1.497", "O -0.265 -0.190 -1.471", "H 0.692 -2.347 0.742", "H 1.157 2.220 0.678", "H -1.111 1.570 0.430", "H -2.538 1.941 -0.143", "H 2.854 -1.349 -1.950", "H 3.288 0.688 -1.839", "H -2.176 -0.979 2.435", "H -0.472 -1.352 1.259", "H -1.053 0.331 -1.141", "H -2.151 -0.262 1.050", "H -0.052 0.138 -2.362"], "saddle 1": ["O -2.518 -0.688 -1.155", "Ga -0.764 -0.359 -1.586", "O -0.464 -0.990 -3.283", "O 0.633 1.574 2.032", "P 0.160 1.680 -0.860", "O 0.271 -1.076 2.143", "O 0.205 -1.720 -0.457", "H -2.801 -0.179 -0.382", "H 0.354 -0.634 -3.660", "H 0.467 1.716 0.794", "H 0.256 -1.508 0.521", "H -0.689 2.699 -1.333", "H 1.308 1.891 -1.647", "H 0.543 0.585 2.170", "H -0.573 -1.303 2.571", "H 0.946 -1.568 2.640", "H 1.555 1.805 2.242", "H 1.110 -1.923 -0.750"], "intermediate 1": ["O -1.695 0.058 -0.687", "Ga -0.409 1.346 0.006", "O -1.216 2.959 0.252", "O 0.873 1.258 -1.303", "P 0.379 0.301 2.029", "O -0.675 -2.254 -0.825", "O 1.782 -1.303 -1.347", "H -2.563 0.050 -0.247", "H -1.675 3.012 1.104", "H 1.570 1.921 -1.180", "H 1.533 -0.343 -1.389", "H -0.523 0.339 3.104", "H 1.558 0.864 2.542", "H -0.660 -2.696 0.038", "H -1.340 -0.920 -0.721", "H 0.273 -2.004 -1.015", "H 0.680 -1.060 1.871", "H 2.109 -1.525 -2.232"], "saddle 2": ["O -1.488 -1.791 -0.707", "Ga 0.223 -0.897 -0.353", "O 1.270 -0.837 -1.826", "O 0.774 -1.677 1.182", "P 2.807 1.577 0.745", "O -3.142 0.047 0.254", "O -0.609 0.860 -0.040", "H -2.276 -1.244 -0.417", "H 0.891 -0.271 -2.516", "H -0.135 1.441 0.584", "H 1.666 -1.391 1.434", "H 3.454 2.214 -0.346", "H 3.419 2.378 1.743", "H -1.642 -2.069 -1.628", "H -3.837 0.449 -0.293", "H -3.549 -0.111 1.122", "H 3.745 0.516 0.843", "H -1.570 0.808 0.218"], "the products' complex": ["O 0.796 -0.945 0.213", "Ga -0.311 -0.299 -1.309", "O 0.524 -0.498 -2.923", "O -1.991 0.255 -0.844", "P 0.410 0.888 2.881", "O 0.552 1.587 -0.944", "O -1.058 -2.229 -1.520", "H 0.725 -0.395 1.042", "H 1.019 0.294 -3.178", "H -1.555 -2.585 -0.764", "H -2.025 1.205 -0.658", "H -0.577 0.517 3.826", "H -0.011 2.231 2.723", "H 0.649 -1.870 0.480", "H 0.304 1.997 -0.097", "H 1.524 1.615 -0.976", "H 1.442 1.150 3.816", "H -0.417 -2.916 -1.771"]}, "run_times": ["search by a learned potential (OrbMol-v2) plus a model of solvation, 5 runs (7 to 18 atoms): 55 to 1,212 s each on 16 vCPUs (AMD EPYC, Intel Xeon).", "convergence of saddles, with the descents to their ends, by B3LYP-D4 in C-PCM water, in PySCF, 4 runs (18 atoms): 403 to 902 s each on 8 vCPUs (AMD EPYC, Intel Xeon).", "relaxation of the lowest candidates by B3LYP-D4 in C-PCM water, in PySCF, 4 runs (18 atoms): 232 to 371 s each on 8 vCPUs (AMD EPYC, Intel Xeon).", "vibrations by B3LYP-D4 in C-PCM water, in PySCF, 6 runs (18 atoms): 204 to 338 s each on 16 vCPUs (AMD EPYC).", "def2-TZVPD single points in PySCF, in four functionals in SMD water, and in ωB97M-V also in C-PCM and a vacuum, 13 runs (3 to 18 atoms): 18 to 380 s each on 4 vCPUs (AMD EPYC, Intel Xeon).", "relaxation of the lowest candidates by B3LYP-D4 in C-PCM water, in PySCF, 5 runs (3 to 11 atoms): 14 to 141 s each on 4 vCPUs (AMD EPYC).", "vibrations by B3LYP-D4 in C-PCM water, in PySCF, 5 runs (3 to 11 atoms): 7 to 197 s each on 4 vCPUs (AMD EPYC).", "search by a learned potential (OrbMol-v2) plus a model of solvation, 4 runs (3 to 10 atoms): 10 to 220 s each on 4 vCPUs (AMD EPYC)."]}